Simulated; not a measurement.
{"formula": "Ti6ZnAl", "space_group": "P4/mmm", "property": "optical response and colour of a metal", "method": {"name": "r²SCAN", "program": "dft", "known_error": "In our tests on 21 metals, its reflectance near 633 nm missed the measured one by 4 percentage points in the median, but by 19 to 28 in copper, TiN and AuAl₂, and in an earlier test by 38 in VN."}, "notes": ["The spectrum is that of independent particles, without local fields or spin–orbit coupling. The free electrons' damping isn't calculated, but taken as 0.1 eV. The transitions between bands are smeared by 0.1 eV, and their lifetimes, which would smooth peaks and dips, are left out.", "A reflectance is a flat surface's at normal incidence, and the colour is that of its mirror reflection in daylight. They and ε are means over polarisations. The film is free-standing and has that mean ε, and the sunlight is AM1.5G. The sphere is far smaller than the wavelength, and a value for a range is a mean over photon energy. The dip is the lowest clear local minimum from 390 to 750 nm, and its place is only rough.", "These are the figures of the magnetic order that is given, and can change much with that order. The plasma energy and colour can be far off if the moments are false.", "The lowest plasmon is taken as the first energy at which ε₁ rises through zero with an ε₂ under 2, or under 5 if that zero is sharp. The strongest peak of energy loss can lie far higher. Over 8 eV ε₁ often grazes zero, so the plasmon can be many eV wide, and another zero could have counted. Its energy hasn't been tested against measurement.", "The remaining notes are on the crystal's structure and ground state.", "r²SCAN can give a metal moments that are too large, or that the real one lacks, and can choose the wrong order."], "structure": {"cell": {"a": 4.041, "c": 8.023}, "sites": [["Ti", "1a", 0, 0, 0], ["Ti", "1b", 0, 0, 0.5], ["Ti", "4i", 0, 0.5, 0.2491], ["Zn", "1c", 0.5, 0.5, 0], ["Al", "1d", 0.5, 0.5, 0.5]], "relaxed_in": "r²SCAN", "starting_structure": "a calculated one from the Alexandria database"}, "values": {"unscreened_plasma_energy_of_free_electrons_eV": 2.55, "least_unscreened_plasma_energy_over_polarisations_eV": 2.46, "polarisation_of_plasmon_and_onset": "none, as they are those of the mean ε", "lowest_plasmon_eV": 16.01, "interband_onset_eV": null, "reflectance_percent": {"450 nm": 51, "550 nm": 55, "633 nm": 57, "650 nm": 58}, "permittivity_at_633_nm": {"ε1": -2.4, "ε2": 21}, "dip_in_reflectance": {"wavelength_nm": 450, "reflectance_percent": 51}, "interband_ε2": {"0.5 eV": 75, "0.75 eV": 62, "1 eV": 48, "1.25 eV": 35, "1.5 eV": 30, "2 eV": 21, "3 eV": 17, "5 eV": 7.7}, "plasmonic_quality_−ε1/ε2_at_633_nm": 0.11, "colour_CIELAB": {"L*": 79, "a*": 0, "b*": 3, "C*": 3}, "sunlight_absorbed_by_an_opaque_piece_percent": 40, "daylight_through_a_10_nm_film_percent": 22, "width_of_hyperbolic_range_eV": 0.0, "absorption_of_a_small_sphere_in_water_um2_per_um3": {"400 to 700 nm": 14, "700 to 1350 nm": 4.5}, "mean_interband_ε2_from_800_to_2500_nm": 48}, "ground_state": {"method": "r²SCAN", "program": "dft", "energy_above_hull_meV_per_atom": 20, "magnetic_order": "antiferromagnetic"}, "notes_on_the_results": {"notes": ["The free electrons' plasma energy is 2.55 eV (2.5 across c and 2.7 along c). The mean ε₁ first rises through zero at 0.53 eV, but with an ε₂ of 76 that is too damped to count as a plasmon. The lowest zero that is sharp, or has little loss, is the plasmon at 16.01 eV.", "Up to 8 eV, the mean ε₂ of the transitions between bands has local peaks of 6.6 at 6.4 eV and 5.6 at 7.4 eV. It is already over 1 at 0.3 eV, the lowest energy that is looked at, so no onset is given. A clear window, in which it stays under 1 just above the plasmon, is looked for only where the plasmon lies under 5 eV.", "The absorption of a small sphere of it in water has no strong, clear peak between 0.5 and 5 eV, but rises to 68 μm² per μm³ by 5 eV. The sphere's plasmon needs ε₁ near −3.5 and a small ε₂.", "From 0.45 eV to 0.92 eV, ε₁ is negative for one polarisation and positive for another, and that is the widest of several such stretches. But to count as hyperbolic it has to be larger in size than ε₂ in both, and no such range is 0.05 eV wide. Within that stretch it comes nearest at 0.60 eV, where ε is 17 + 66i across c and −22 + 77i along c."]}, "run_times": {"this_property": ["r²SCAN single point with independent-particle optics (8 atoms, 648 k-points, 324-point k-mesh for the optics, 115 bands, k·p interpolation between the k-points, spin-polarised): 2.3 min on 4 vCPUs (AMD EPYC)."]}}